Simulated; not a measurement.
{"material": "NiAl(110) on BaO(001) (rock salt structure)", "family": "metal films on oxides and halides", "design": {"metal": "NiAl(110)", "substrate": "BaO(001)"}, "interface": "NiAl(110) on BaO(001) (rock salt structure)", "metal_structure": "caesium chloride", "model": "A clean film on a clean face, at 0 K. It is strained to a common cell with at least six of its atoms to a layer, and never to a smaller one or a multiple of that, even where the two lattices match, so it usually meets the face at many different sites. The work of adhesion is the work to part them, or twice the metal's surface energy if that is less. The contact angle follows from it by the Young–Dupré equation.", "method": "r²SCAN+rVV10 with PAW at 450 eV, in the DFT code. The learned potential PET-MAD searched for the face's reconstruction and the film's placing, and DFT relaxed the lowest that it found, with the ceramic's lower half held and the film's outer layers rigid. There is no dipole correction. Each material's crystal and surface energy, and an insulator's band edges, were calculated once beforehand, and aren't among this design's timed runs.", "check_against_measurements": {"summary": "The work of adhesion was compared with published wetting, mostly read at second hand (Harding 1970, Ogino 1973, Li 1992, Gladkikh 2015, and others). Nearly all is of liquid drops, whose works were divided by 0.78, the median ratio of the liquids' measured tensions to the calculated surface energies. On 46 pairs, changes were 0.73 J/m² off, against 0.84 for predicting none, but changes of substrate alone were no better than predicting none, and Fe, Co and Ni on silica came out about 1 J/m² too low. So the least change is supported only for a change of metal. A single contact angle, fitted to all pairs, does better, at 0.60. Pairs that reacted in the laboratory were left out, though some are allowed here, such as Ti on MgO. The angle was not scored, and the height and the barrier are unchecked. Three pairs that were found later, on Y₂O₃ and BaTiO₃, were missed by 0.4 to 0.6 J/m², and leave those figures nearly as they are. Only 16 of the listed crystals were compared, so the rest are unchecked, as are films of Sb, Bi and compounds.", "properties": {"work of adhesion": {"bar": "missed, with an error in a change of 0.73 J/m² where at most 0.45 was allowed, and 73% of signs right where 80% were needed", "least_change_taken_as_resolved": "0.8 J/m²"}}, "failed": {"a work of adhesion's change between two substrates": "an error in a change of 0.68 J/m², against a bar of 0.45 and 0.60 for predicting no change"}}, "warnings": ["A barrier below about 1 eV may be no barrier at all, since r²SCAN's Fermi level stops near its own conduction edge, which lies up to 0.8 eV below HSE06's.", "The film is perfectly ordered, and none of its elements is let gather at a face. Its contact angle is only formal."], "caution": "Some of these results are doubtful; see the notes after them.", "work_of_adhesion_J_per_m2": 0.97, "work_to_part_J_per_m2": 0.97, "work_to_part_before_sides_relax_J_per_m2": 2.02, "work_to_part_by_PET_MAD_J_per_m2": 0.68, "given_back_as_sides_relax_J_per_m2": {"film": 0.59, "ceramic": 0.46}, "contact_angle_degrees": 121, "metal_surface_energy_J_per_m2": 2.0, "ceramic_surface_energy_mean_of_both_faces_J_per_m2": 0.56, "first_layer_above_highest_ceramic_atom_angstrom": 2.52, "first_layer_to_nearest_ceramic_atom": {"Al–Ba": {"least_angstrom": 3.22, "mean_angstrom": 3.29, "film_atoms": 4, "film_atoms_near_the_least": 4, "near_means_within_angstrom": 0.35}, "Al–O": {"least_angstrom": 1.86, "mean_angstrom": 2.9, "film_atoms": 4, "film_atoms_near_the_least": 2, "near_means_within_angstrom": 0.35}, "Ni–Ba": {"least_angstrom": 3.52, "mean_angstrom": 3.66, "film_atoms": 4, "film_atoms_near_the_least": 4, "near_means_within_angstrom": 0.35}, "Ni–O": {"least_angstrom": 3.49, "mean_angstrom": 3.69, "film_atoms": 4, "film_atoms_near_the_least": 2, "near_means_within_angstrom": 0.35}}, "in_the_top_angstrom_of_a_cell_of_the_bare_face": "1 Ba and 1 O", "area_angstrom2": 45.7, "film_principal_strains": [0.0242, -0.0344], "angle_as_laid_between_film_shortest_in_plane_bond_and_face_shortest_repeat_degrees": 11.3, "k_mesh": [5, 3, 1], "electron_barrier_with_HSE06_edges_eV": 0.38, "ceramic_HSE06_gap_on_its_mesh_eV": 3.27, "barrier_range_over_the_middle_atoms_eV": 1.24, "barrier_definition": "The bulk's HSE06 conduction edge, lined up on the electrostatic potential at the slab's middle atoms, less the slab's r²SCAN+rVV10 Fermi level. The range is the span of those atoms' line-ups. That span is between single sites of a thin, relaxed slab, and isn't the mean's error. In 173 test designs the innermost atoms alone moved the mean by at most about 0.25 eV.", "bulk_HSE06_and_r2SCAN_edges_seconds_on_16_CPUs": 16, "crystals": ["NiAl is indexed in Pm-3m, with a = 2.857 Å, as DFT relaxed it. It started from the Crystallography Open Database's entry 9008802, which PET-MAD relaxed first."], "structure_relaxed_by_PET_MAD": {"cell_angstrom": [[3.902, 3.902, 0.0], [-3.902, 7.803, 0.0], [0.0, 0.0, 25.964]], "elements": ["Ba", "Ba", "Ba", "O", "O", "O", "Ba", "Ba", "Ba", "O", "O", "O", "Ba", "Ba", "Ba", "O", "O", "O", "Al", "Al", "Al", "Al", "Ni", "Ni", "Ni", "Ni", "Al", "Al", "Al", "Al", "Ni", "Ni", "Ni", "Ni", "Al", "Al", "Al", "Al", "Ni", "Ni", "Ni", "Ni", "Al", "Al", "Al", "Al", "Ni", "Ni", "Ni", "Ni"], "positions_angstrom": [[-1.952, 9.75, 5.5], [1.949, 5.848, 5.5], [-1.952, 5.848, 5.5], [-0.027, 3.886, 5.596], [-0.027, 7.787, 5.596], [3.875, 3.886, 5.596], [0.0, 0.0, 8.231], [-0.0, 3.902, 8.231], [-0.0, 7.803, 8.231], [1.951, 1.951, 8.231], [1.951, 5.852, 8.231], [-1.951, 5.852, 8.231], [1.955, 1.95, 11.017], [2.098, 5.726, 11.273], [-2.07, 5.994, 11.275], [0.189, 3.773, 11.68], [-0.129, 7.993, 11.683], [-3.866, 7.836, 10.76], [2.491, 5.373, 14.458], [4.277, 7.484, 13.502], [1.474, 10.292, 14.458], [3.585, 12.077, 13.504], [2.899, 2.896, 14.304], [4.965, 4.966, 14.302], [1.981, 7.832, 14.444], [3.933, 9.781, 14.444], [3.934, 3.932, 16.342], [5.884, 5.884, 16.335], [2.956, 8.812, 16.408], [1.01, 6.856, 16.408], [5.382, 8.304, 16.434], [3.466, 6.387, 16.43], [0.502, 9.282, 16.435], [2.487, 11.268, 16.43], [2.473, 5.395, 18.443], [4.424, 7.346, 18.443], [1.497, 10.272, 18.443], [3.448, 12.223, 18.443], [2.96, 2.956, 18.443], [4.911, 4.907, 18.443], [1.985, 7.833, 18.443], [3.936, 9.784, 18.443], [3.936, 3.932, 20.464], [5.887, 5.882, 20.464], [2.96, 8.809, 20.464], [1.01, 6.858, 20.464], [5.399, 8.321, 20.464], [3.448, 6.37, 20.464], [0.522, 9.296, 20.464], [2.473, 11.247, 20.464]]}, "structure_relaxed_by_DFT": {"cell_angstrom": [[3.902, 3.902, 0.0], [-3.902, 7.803, 0.0], [0.0, 0.0, 25.964]], "elements": ["Ba", "Ba", "Ba", "O", "O", "O", "Ba", "Ba", "Ba", "O", "O", "O", "Ba", "Ba", "Ba", "O", "O", "O", "Al", "Al", "Al", "Al", "Ni", "Ni", "Ni", "Ni", "Al", "Al", "Al", "Al", "Ni", "Ni", "Ni", "Ni", "Al", "Al", "Al", "Al", "Ni", "Ni", "Ni", "Ni", "Al", "Al", "Al", "Al", "Ni", "Ni", "Ni", "Ni"], "positions_angstrom": [[-1.952, 9.75, 5.5], [1.949, 5.848, 5.5], [-1.952, 5.848, 5.5], [-0.027, 3.886, 5.596], [-0.027, 7.787, 5.596], [3.875, 3.886, 5.596], [0.0, 0.0, 8.231], [0.0, 3.902, 8.231], [0.0, 7.803, 8.231], [1.951, 1.951, 8.231], [1.951, 5.852, 8.231], [-1.951, 5.852, 8.231], [1.959, 1.959, 11.022], [2.076, 5.754, 11.257], [-2.051, 5.979, 11.256], [0.171, 3.764, 11.649], [-0.135, 7.976, 11.649], [-3.889, 7.817, 10.721], [2.491, 5.364, 14.424], [4.256, 7.493, 13.494], [1.465, 10.293, 14.424], [3.592, 12.058, 13.494], [2.885, 2.883, 14.312], [4.974, 4.973, 14.313], [1.976, 7.83, 14.436], [3.93, 9.778, 14.436], [3.931, 3.929, 16.308], [5.882, 5.88, 16.331], [2.948, 8.814, 16.381], [1.012, 6.846, 16.382], [5.377, 8.295, 16.399], [3.467, 6.385, 16.396], [0.494, 9.276, 16.399], [2.486, 11.268, 16.396], [2.47, 5.392, 18.41], [4.42, 7.343, 18.41], [1.494, 10.269, 18.41], [3.445, 12.22, 18.41], [2.957, 2.953, 18.41], [4.908, 4.904, 18.41], [1.982, 7.83, 18.41], [3.933, 9.781, 18.41], [3.933, 3.929, 20.431], [5.884, 5.88, 20.431], [2.957, 8.806, 20.431], [1.006, 6.855, 20.431], [5.396, 8.318, 20.431], [3.445, 6.367, 20.431], [0.519, 9.294, 20.431], [2.47, 11.244, 20.431]]}, "notes_on_the_results": {"warnings": ["The first layer has been pulled out of shape. For 2 of its 4 Al, the nearest atom of the film's other layers is 3.20 Å away, against 2.45 Å as it was laid. Parting the film just behind that layer wasn't calculated.", "The ceramic's top, from which the height is taken, is at its highest O, and 0.69 Å above the bare face's. Of the atoms in its outer 1 Å, 2 of 3 O have risen by 0.79 to 0.80 Å, 2 of 3 Ba have risen by 0.30 to 0.31 Å and 1 of 3 O has sunk by 0.14 Å. The rest have kept their heights within 0.1 Å."]}, "run_times": ["search of a film's placings with PET-MAD (50 atoms): 49 s on 16 vCPUs (AMD EPYC).", "r²SCAN+rVV10 relaxation of a slab, 5 runs (18 to 50 atoms): 18 to 189 s each on 16 vCPUs (AMD EPYC, Intel Xeon).", "r²SCAN+rVV10 levels of a slab (50 atoms): 26 s on 16 vCPUs (AMD EPYC)."]}